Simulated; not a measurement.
{"formula": "Ba2Co2ClF7", "space_group": "P2_1/m", "property": "lattice thermal conductivity", "of": {"temperature_K": 600}, "method": {"name": "the phonons' Boltzmann equation with three-phonon, four-phonon and isotope scattering but none by spins, and wave-like tunnelling between branches, on forces from r²SCAN+U", "program": "The DFT code, phono3py 4.13 and FourPhonon 1.3, with our own scripts for the force constants", "known_error": "In our tests near 300 K, some in PBEsol, crystals that were too anharmonic for this method or had imaginary modes came out at 0.3 to 4 times the measured value."}, "notes": ["The forces are those of the ferrimagnetic state that was calculated, at 0 K. Heat that the spins carry is left out, and so is their scattering of phonons. That scattering would lower the lattice's part, above all where the spins are disordered. In our test at 300 K, MnF₂, MnO and MnTe, and NiO and Fe₂O₃ with a U, came out at 0.7 to 1.4 times their measured conductivities, but Cr₂O₃ at 3.4 times.", "An element's sites are numbered in the order in which the structure lists them.", "Wavevectors q are in the reciprocal axes of the conventional cell.", "The remaining notes are on the crystal's structure and ground state.", "In our tests on five chlorides and bromides, the gap in r²SCAN with a U was up to 1.5 eV too narrow. We have tested no fluoride, whose gap may be several eV too narrow.", "r²SCAN+U can choose the wrong magnetic order, or give one to a crystal that really has none."], "caution": "Some of these results are doubtful; see the notes after them.", "values": {"conductivity_W_per_m_K": null}, "structure": {"cell": {"a": 7.666, "b": 5.815, "c": 8.943, "beta": 106.96}, "sites": [["Ba", "2e", 0.1662, 0.25, 0.4109], ["Ba", "2e", 0.204, 0.25, 0.9275], ["Co", "2e", 0.6725, 0.25, 0.2664], ["Co", "2e", 0.6859, 0.25, 0.8266], ["Cl", "2e", 0.6212, 0.25, 0.5318], ["F", "2e", 0.7537, 0.25, 0.0672], ["F", "4f", 0.126, 0.5055, 0.159], ["F", "4f", 0.1396, 0.4997, 0.6545], ["F", "4f", 0.4927, 0.0023, 0.1669]], "relaxed_in": "r²SCAN+U (U = 2.3 eV on Co)", "starting_structure": "a measured one from the Crystallography Open Database"}, "ground_state": {"method": "r²SCAN+U", "program": "dft", "energy_above_hull_meV_per_atom": 0, "magnetic_order": "ferrimagnetic"}, "notes_on_the_results": {"notes": ["The conductivity isn't settled, since in displacements as large as thermal motion's at 600 K the cubic forces are 32.3% of the harmonic ones, and we trust force constants of the lattice at rest only up to 30%. The fitted force constants give no imaginary phonon.", "Its phonons' widths are on average 17.1% of their frequencies, counting none as over 100%, where we trust this perturbation theory only up to 8%. Without four-phonon scattering, whose calculated rates are unsure once they are so high, the mean width would be 11.2%. The solution itself came to 0.79 W/(m K), as a mean over directions. That and the figures below may be far off, and count as no values. In our tests, crystals that were too anharmonic mostly came out at 0.4 to 0.9 times their measured conductivities, but CuI at 4 times. The force constants were fitted to the forces in 70 randomly displaced supercells, with Born charges found by perturbation theory with PBEsol+U, on the crystal as relaxed in that, with a U of 3.32 eV on Co.", "By direction, the solution came to 0.67 W/(m K) along a, 0.99 along b and 0.72 along c.", "The heat capacity is 2.53 MJ/(m³ K). In displacements as large as classical thermal motion's, the cubic forces are 32% of the harmonic ones. The strongest bonds set that figure, which says little of a loosely held atom. Over all the modes, most of which carry little heat, the phonons' widths are on average 17.1% of their frequencies, and would be 11.2% without four-phonon scattering. Four-phonon collisions make 33% of the scattering of those that carry the heat.", "Half of the heat is carried by phonons below 45 cm⁻¹, and nine tenths below 317, in a spectrum that reaches 511. Half is carried by free paths of over 2.4 nm, in modes that hold 0.75% of the heat capacity. Half is carried by phonons that are faster than 2.1 km/s, and half by those that live longer than 1.0 ps. These medians follow whichever modes still carry the heat, so more scattering can raise them.", "By frequency, in steps of 50 cm⁻¹ from zero, the shares of the heat are 54, 19, 6, 4, 3, 3, 3 and 4%, with 4% above 400. By branch, counted from the lowest at each wavevector, the first 6 carry 23, 27, 9, 4, 2 and 2%, and the other 66 together 35%.", "These are the 8 modes with the largest shares of the heat on this mesh of 245 wavevectors, each with its number of equivalent wavevectors, its frequency, speed and lifetime, and their joint share: branch 2 at q = (0, 1/7, 0), ×2, 23 cm⁻¹, 2.7 km/s, 11 ps, 5.1%; branch 1 at q = (0, 0, 1/5), ×2, 17 cm⁻¹, 2.6 km/s, 10 ps, 3.9%; branch 2 at q = (0, 0, 1/5), ×2, 21 cm⁻¹, 2.6 km/s, 8.7 ps, 3.4%; branch 3 at q = (1/7, 0, 0), ×2, 29 cm⁻¹, 4.3 km/s, 3.8 ps, 3.1%; branch 2 at q = (1/7, 1/7, 0), ×4, 26 cm⁻¹, 2.5 km/s, 5.2 ps, 3.1%; branch 1 at q = (1/7, 0, 0), ×2, 13 cm⁻¹, 1.9 km/s, 13 ps, 2.2%; branch 1 at q = (1/7, 1/7, 0), ×4, 25 cm⁻¹, 2.4 km/s, 3.2 ps, 1.8%; branch 1 at q = (1/7, 0, −1/5), ×2, 20 cm⁻¹, 2.8 km/s, 4.3 ps, 1.8%. The modes nearest Γ also stand for the longer waves that the mesh misses, so their shares, and those of the lowest frequencies, depend on the mesh. The four-phonon rates are sampled at random, so the lifetime and share of a mode that is scattered mostly that way can be far off.", "It would be 27% higher without four-phonon scattering, the same with one isotope of each element, and the same by relaxation times, which treat every collision as resisting the flow. Tunnelling between modes gives 63% of it, or 0.50 W/(m K), which is left out of the shares of the heat above. Our own correction for the longest sound waves, which phono3py's mesh samples poorly, gives 6% of the conductivity. In grains of 100 nm, whose walls scatter every phonon, it is 0.77 W/(m K), or 97% as much. That includes 0.50 W/(m K) of tunnelling, which was calculated again with the walls' scattering added to the modes' widths. Of the heat in those grains, tunnelling aside, half is carried below 49 cm⁻¹ and nine tenths below 329, and the lowest three branches carry 55%. With tunnelling, the conductivity within such a grain is 0.65 W/(m K) along a, 0.96 along b and 0.70 along c. Tunnelling isn't calculated again for the mean values without four-phonon scattering and with one isotope of each element, but is held at 0.50 W/(m K).", "By the fitted force constants, the lowest optical mode at Γ is 38 cm⁻¹, with 87% of its kinetic energy on F (74% on F4) and 10% on Co; and the lowest mode of the waves that double the cell, at q = (0, 0, 1/2), is 34 cm⁻¹, with 88% of its kinetic energy on F (74% on F4). Under 40 cm⁻¹ the fit can be off by tens of cm⁻¹, and can hide a weak instability. A mode can be low because its atoms are heavy, so these shares needn't show which atom is held most loosely.", "At 600 K its phonons are strongly damped. Heat then also shifts their frequencies, which is left out, and can change the value by a third or more.", "A separate calculation of its harmonic spectrum, by frozen waves, found no imaginary mode at its own wavevectors.", "The remaining notes are on the crystal's structure and ground state.", "Its opposed Co moments are equal, as in an antiferromagnet, and it counts as ferrimagnetic only because no symmetry relates their sites."]}, "run_times": {"this_property": ["Drawing of randomly displaced supercells: 3 s on 4 vCPUs (AMD EPYC).", "r²SCAN+U single point, 74 runs (spin-polarised): from 20 s (72 atoms, 4 k-points) to 2.9 min (120 atoms, 6 k-points) on 16 vCPUs (AMD EPYC), summing to 87 min.", "PBEsol+U single point, 4 runs (24 atoms, spin-polarised): from 17 s (18 k-points, light settings) to 36 s (24 k-points) on 4 vCPUs (AMD EPYC), summing to 98 s.", "PBEsol+U single point (24 atoms, 120 k-points, spin-polarised): 27 s on 16 vCPUs (AMD EPYC).", "PBEsol+U search for the lowest filling of the orbitals, 2 runs (24 atoms, 8 k-points, spin-polarised, light settings): 18 s to 4.4 min each on 4 vCPUs (AMD EPYC).", "PBEsol+U relaxation (24 atoms, 24 k-points, spin-polarised, 5 steps): 16 s on 16 vCPUs (AMD EPYC).", "PBEsol+U single point with band energies, 2 runs (24 atoms, 120 k-points, spin-polarised): 27 s (bands at 41 k-points) and 48 s (bands at 86 k-points) on 16 vCPUs (AMD EPYC).", "PBEsol+U DFPT permittivity and Born charges with their ground state (24 atoms, 24 k-points, spin-polarised): 5.8 min on 16 vCPUs (AMD EPYC).", "phono3py and FourPhonon, phonon Boltzmann transport with three-phonon scattering and randomly sampled four-phonon processes, after a fit of force constants to given forces (24 atoms, 245 three-phonon q-points): 7.3 min on 16 vCPUs (Intel Xeon).", "Together these used 28 vCPU-hours."]}}